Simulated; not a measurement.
{"formula": "EuIrAgH6", "space_group": "F-43m", "property": "electric field gradients and quadrupole couplings", "method": {"name": "r²SCAN", "program": "dft", "known_error": "In our tests on 74 crystals, none a known magnet or with a U, 83 quadrupole couplings lay typically 10% from the measured ones, but small ones can be far off, and in four salts with nearly degenerate d orbitals Fe's Mössbauer splittings were mostly 1.6 to 3 times too large."}, "notes": ["The gradients are for atoms at rest. Vzz is the tensor's principal value of largest size. A coupling is the size of eQVzz/h, for the isotope's tabulated quadrupole moment Q (Stone, IAEA, INDC(NDS)-0833, 2021).", "Spin–orbit coupling is left out, which can move the gradients at and beside Eu and Ir. In our tests it moved some heavy elements' by next to nothing, and Bi's in Bi₂Se₃ by over half.", "The gradients are those of the magnetic state, whose order, uneven filling of the orbitals or slight distortion can give a site a gradient or an asymmetry that the structure's symmetry forbids. Where it makes a site's atoms differ, the largest is given. An NQR line leaves out the hyperfine field of that order, which would split it.", "Our tests had no ²H.", "The remaining notes are on the crystal's structure and ground state.", "r²SCAN can make the volume of a compound of divalent Eu 5% too small.", "r²SCAN puts europium's filled 4f states too high, so the real gap may be much wider than r²SCAN's.", "With spin–orbit coupling a gap in r²SCAN is usually too narrow, so it needn't be nearer the real one than the gap without.", "r²SCAN can choose the wrong magnetic order, or give one to a crystal that really has none."], "values": {"sites": {"Eu": {"Vzz_1e21_V_per_m2": 0.0}, "Ir": {"Vzz_1e21_V_per_m2": 0.0}, "Ag": {"Vzz_1e21_V_per_m2": 0.0}, "H": {"Vzz_1e21_V_per_m2": 1.1, "asymmetry": 0.28, "Vzz_axis": "along ⟨100⟩ (towards a neighbouring Ir)", "isotope": "2H", "quadrupole_coupling_size_MHz": 0.076, "highest_NQR_line_MHz": 0.062}}}, "structure": {"cell": {"a": 7.217}, "sites": [["Eu", "4a", 0, 0, 0], ["Ir", "4c", 0.25, 0.25, 0.25], ["Ag", "4b", 0.5, 0.5, 0.5], ["H", "24g", 0.018, 0.25, 0.25]], "relaxed_in": "r²SCAN", "starting_structure": "a calculated one, made by putting other elements into a structure from the Materials Project or the Crystallography Open Database and relaxing it with the learned potential PET-OMat"}, "ground_state": {"method": "r²SCAN", "program": "dft", "energy_above_hull_meV_per_atom": 0, "magnetic_order": "ferromagnetic"}, "run_times": {"this_property": ["r²SCAN single point with electric field gradients (9 atoms, 8×8×8 k-mesh, spin-polarised): 26 s on 4 vCPUs (Intel Xeon)."]}}